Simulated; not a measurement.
{"formula": "La2Zn3Ga5", "space_group": "Ibam", "property": "Bader charges", "method": {"name": "r²SCAN, with Bader's analysis of the density", "program": "our DFT code", "known_error": "In our tests on over 100 crystals, our DFT code's and VASP's mean charges of an element differed by 0.01 e in the median, and by about 0.3 e at most, in perchlorates, where our DFT code's match a calculation with all the electrons."}, "notes": ["Sites are numbered by element in the order of the structure's list, and are given only where an element's atoms differ by 0.05 e or more.", "A Bader charge is not an oxidation state: in a salt it's usually smaller, and in an alloy it also counts how the atoms share the space.", "Our own script averages the atoms' charges, and gives any maximum of the density on a bond between two like atoms of a non-metal or metalloid to those atoms.", "Electrons between the atoms, as in an electride, count as an atom's unless the density has a maximum there."], "values": {"mean_charges_e": {"La": 1.46, "Zn": -0.29, "Ga": -0.41}, "charges_of_unlike_sites_e": {"Zn1": -0.16, "Zn2": -0.36, "Ga1": -0.36, "Ga2": -0.32, "Ga3": -0.52}, "mean_basin_volumes_Å3": {"La": 23.0, "Zn": 17.3, "Ga": 19.7}}, "structure": {"cell": {"a": 10.486, "b": 12.245, "c": 6.112}, "sites": [["La", "8j", 0.2469, 0.3746, 0], ["Zn", "4a", 0, 0, 0.25], ["Zn", "8j", 0.1286, 0.6266, 0], ["Ga", "4b", 0.5, 0, 0.25], ["Ga", "8g", 0, 0.2459, 0.25], ["Ga", "8j", 0.1366, 0.121, 0]], "relaxed_in": "r²SCAN", "starting_structure": "a calculated one from the Alexandria database"}, "ground_state": {"method": "r²SCAN", "program": "our DFT code", "energy_above_hull_meV_per_atom": 0, "magnetic_order": "none"}, "run_times": {"this_property": ["Our DFT code, r²SCAN single point with Bader charges (20 atoms, 256 k-points): 27 s on 16 vCPUs (AMD EPYC)."]}}